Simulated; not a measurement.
{"formula": "Sr0.476Ba0.524TiO3", "space_group": "Pm-3m", "property": "random alloy", "of": {"alloy": "Sr1-xBaxTiO3", "x": 0.524}, "method": {"name": "r²SCAN on a special quasirandom cell of 105 atoms, at 0 K and without the entropy of mixing; the gap is HSE06's without spin–orbit coupling, self-consistent on one k-point, plus what a dense mesh adds in the end members, and with degenerate band edges averaged", "program": "The DFT code, and icet 4.0 for the arrangement", "known_error": "We have no test on such alloys, and in our tests on seven alloys with a gap and no moments, whose interaction parameters were between 0 and 0.25 eV, those lay 0.03 eV from measured or fitted values on average, usually above."}, "notes": ["The distances are means over each shared site's 12 nearest atoms in the structure that is given, and leave out any bond that the cell has formed since.", "Our list of phases has no other structure of this formula, so none was compared."], "caution": "Some of these results are doubtful; see the notes after them.", "values": {"band_gap_eV": null, "end_members_gaps_in_this_structure_eV": {"SrTiO3": 3.34, "BaTiO3": 3.22}, "mixing_energy_meV_per_atom": 0.6, "interaction_parameter_eV_per_shared_site": 0.011, "formation_energy_eV_per_atom": -3.425, "density_g_per_cm3": 5.57, "volume_Å3_per_atom": 12.5, "volume_above_vegards_law_percent": 1.2, "mean_lengths_of_the_given_structures_bonds_Å": {"Sr–O": 2.79, "Ba–O": 2.82}}, "structure": {"cell": {"a": 3.968}, "sites": [[{"Sr": 0.476, "Ba": 0.524}, "1a", 0, 0, 0], ["Ti", "1b", 0.5, 0.5, 0.5], ["O", "3c", 0, 0.5, 0.5]], "relaxed_in": "r²SCAN", "starting_structure": "one between the relaxed SrTiO3 and BaTiO3, both begun in the structure of SrTiO3, which is a measured one from the Crystallography Open Database"}, "ground_state": {"method": "r²SCAN", "program": "dft", "energy_above_hull_meV_per_atom": 5}, "notes_on_the_results": {"notes": ["The cell didn't keep the structure that is given, since the atoms of one kind of site moved 0.11 Å together, so its values are those of a distorted form.", "Its gap in HSE06 has no value. Taken as they stand, this cell's levels give 3.77 eV, but that is 0.5 eV above the line between the end members' gaps, which may come from a distortion that they weren't free to make, or from so small a cell's lack of the clusters that would narrow it.", "By a learned potential, BaTiO3 would distort in this structure and gain 8 meV per atom. Its energy and volume leave that out, while the alloy's cell was free to distort, so the mixing energy may be too low, and the departure from Vegard's law may be the distortion's.", "Among measured and predicted phases the hull is of BaTiO3 (R3m) and SrTiO3 (I4/mcm), and lies 4 meV per atom below the end members in this structure, from which the mixing energy is taken.", "The structure is the supercell's average, in SrTiO3's symmetry, and the atoms lie up to 0.14 Å from its sites. A learned potential took the relaxation's first steps, and DFT finished it.", "The formation energy is relative to bcc Ba, fcc Sr (ferromagnetic in r²SCAN, unlike the real metal; the moments lower it by about 8 meV per atom), ω-Ti (lower in r²SCAN than its usual form) and O₂ molecules."]}, "run_times": {"this_property": ["r²SCAN single point, 6 runs (5 atoms): from 2 s (686 k-points) to 12 s (128 k-points, spin-polarised) on 4 vCPUs (Intel Xeon), summing to 33 s.", "r²SCAN relaxation, 2 runs (5 atoms, 128 k-points, 3 steps): 3 to 11 s each on 4 vCPUs (Intel Xeon).", "r²SCAN relaxation (105 atoms, 2×2×2 k-mesh, 6 steps): 11 min on 16 vCPUs (AMD EPYC).", "r²SCAN single point with band energies, 6 runs (5 atoms): from 2 s to 7 s (both of those: 128 k-points, bands at 44 k-points) on 4 vCPUs (Intel Xeon), summing to 20 s.", "r²SCAN single point with band energies (105 atoms, 1 k-point, bands at 2 k-points): 1.7 min on 16 vCPUs (Intel Xeon).", "The learned potential PET-MAD, first guess at the structure, which DFT may not use (5 atoms): 12 s on 4 vCPUs (AMD EPYC).", "The learned potential PET-MAD, relaxations of the shaken end members, with the choice of their supercell (105 atoms): 7.1 min on 4 vCPUs (AMD EPYC).", "HSE06 single point with band energies, 4 runs (5 atoms, bands at 2 k-points): from 5 s (128 k-points) to 10 s (21 k-points) on 16 vCPUs (Intel Xeon), summing to 29 s.", "icet and the learned potential PET-MAD, search for a special quasirandom structure, and its relaxation to start DFT from (105 atoms): 78 s on 4 vCPUs (Intel Xeon).", "r²SCAN+SOC single point with band energies, 2 runs (5 atoms, 21 k-points, bands at 2 k-points): 7 to 8 s each on 4 vCPUs (Intel Xeon).", "HSE06 single point with unfolded bands (105 atoms, 1 k-point, bands at 2 k-points): 15 min on 16 vCPUs (Intel Xeon).", "Together these used 8.0 vCPU-hours.", "Its runs, timed or not, include those on its pure end members."]}}